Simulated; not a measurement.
{"formula": "V6O7F5", "space_group": "P1", "property": "effective masses", "method": {"name": "r²SCAN+U without spin–orbit coupling or phonons, as the bare bands' conductivity masses, averaged over each edge's carriers at 300 K", "program": "The DFT code and BoltzTraP2 26.3.1"}, "notes": ["A carrier's mass is the harmonic mean over directions.", "The distance to the next band is the least at one k-point, among the states within 0.1 eV of the edge.", "A density-of-states mass is that of one band with both spins which would hold as many carriers.", "The moments are held in their order, which a real crystal may have lost at 300 K. Another order, even of nearly the same energy, can halve or double a heavy mass.", "These masses can depend strongly on the U, and with the same U two codes differed by a quarter in one of our tests. Real carriers in such a crystal may hop as small polarons, which are left out.", "Coordinates of k are in the reciprocal axes of the conventional cell.", "The remaining notes are on the crystal's structure and ground state.", "In our tests on oxides, the gap in r²SCAN with a U missed measured ones by 0.5 eV on average, and was about as often too wide as too narrow.", "r²SCAN+U can choose the wrong magnetic order, or give one to a crystal that really has none."], "caution": "Some of these results are doubtful; see the notes after them.", "structure": {"cell": {"a": 5.509, "b": 5.522, "c": 7.25, "alpha": 71.71, "beta": 72.5, "gamma": 72}, "sites": [["V", "1a", 0, 0, 0], ["V", "1a", 0.0015, 0.9331, 0.4779], ["V", "1a", 0.29, 0.35, 0.1663], ["V", "1a", 0.2903, 0.3089, 0.6768], ["V", "1a", 0.6447, 0.6581, 0.8332], ["V", "1a", 0.6515, 0.6458, 0.3212], ["O", "1a", 0.0793, 0.0862, 0.206], ["O", "1a", 0.2831, 0.6707, 0.4994], ["O", "1a", 0.3614, 0.9591, 0.8282], ["O", "1a", 0.5402, 0.5441, 0.1319], ["O", "1a", 0.7514, 0.7545, 0.5264], ["O", "1a", 0.9444, 0.3513, 0.8297], ["O", "1a", 0.9978, 0.6375, 0.1569], ["F", "1a", 0.1975, 0.2091, 0.4675], ["F", "1a", 0.403, 0.4282, 0.8658], ["F", "1a", 0.6045, 0.0263, 0.1562], ["F", "1a", 0.6842, 0.2693, 0.5039], ["F", "1a", 0.8943, 0.8878, 0.7863]], "relaxed_in": "r²SCAN+U (U = 1 eV on V)", "starting_structure": "a calculated one from the Materials Project"}, "values": {"electron_mass_mₑ": 6.2, "electron_masses_by_direction_mₑ": {"at 19° from [11−1]": 4.1, "at 19° from c": 5.8, "at 21° from [1−10]": 14}, "electron_density_of_states_mass_mₑ": 3.9, "effective_density_of_conduction_states_at_300_K_per_cm3": 1.9e+20, "conduction_bottom_at": "Γ", "distance_to_the_next_conduction_band_of_its_spin_eV": 0.08, "distance_to_the_conduction_bottom_of_the_other_spin_eV": 1.37, "hole_mass_mₑ": 5.2, "hole_masses_by_direction_mₑ": {"at 24° from [01−1]": 3.5, "at 15° from [110]": 5.9, "at 14° from [1−1−1]": 8.7}, "hole_density_of_states_mass_mₑ": 4.8, "effective_density_of_valence_states_at_300_K_per_cm3": 2.6e+20, "valence_top_at": "zone-boundary point k = (0, 0.5, 0)", "distance_to_the_next_valence_band_of_its_spin_eV": 0.09, "distance_to_the_valence_top_of_the_other_spin_eV": 2.3}, "ground_state": {"method": "r²SCAN+U", "program": "dft", "energy_above_hull_meV_per_atom": 28, "magnetic_order": "ferromagnetic"}, "notes_on_the_results": {"notes": ["The gap of these bands, 0.43 eV, is well under HSE06's, 1.55, but HSE06 can overstate the gaps of such compounds, so either may be the nearer.", "The real crystal may be a metal, without these band edges."], "on_the_method": {"known_error": "We have no test on magnets or on bands as narrow as its electrons' and holes', whose masses depend strongly on the functional and the U, and whose real carriers often hop as small polarons."}}, "run_times": {"this_property": ["r²SCAN+U single point with band energies, 4 runs (18 atoms, 224 k-points, spin-polarised): from 91 s (bands at 162 k-points) to 3.2 min (bands at 320 k-points) on 16 vCPUs (Intel Xeon), summing to 10 min.", "BoltzTraP2, band interpolation and Boltzmann transport (18 atoms, 7 bands, 426 irreducible k-points): 11 s on 4 vCPUs (Intel Xeon).", "Together these used 2.8 vCPU-hours."]}}